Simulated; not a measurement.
{"formula": "NiCr2Se4", "space_group": "C2/m", "property": "surface energy and band edges", "of": {"face": "(1 0 0)", "termination": "half a plane of Ni, with Se at 1.39 Å beneath it as cut"}, "method": {"name": "r²SCAN on a slab", "program": "dft", "known_error": "Magnets with a gap are untested, and on ten faces of other crystals ionisation energies were on average 0.8 eV too low in r²SCAN and 0.4 eV off in HSE06, and up to 1.7 and 1.1 too low."}, "notes": ["The band edges given are the crystal's own.", "The surface stress is rough: in our test on one face of a metal, it went from 0.8 to 1.9 N/m with the mesh and the thickness.", "The moments are sizes, for each element's outermost atoms, however deep those lie. Each is within a sphere whose radius is about 0.4 of its atom's shortest bond, so a change in that bond at the face changes the value by that alone.", "The cut leaves half of one plane on each side, and a face that ends in a whole plane can have very different values.", "The cut breaks 13.2 Ni–Se (2.50 to 2.57 Å) bonds per nm², for the two new faces together.", "The slab's atoms weren't shaken in DFT, so any distortion that orders the orbitals at the face may have been missed. In our tests with a U on six faces whose ions have a choice of orbitals, shaking lowered two surface energies, by 12 and 23%.", "The slab is bare and stoichiometric. A learned potential (PET-OMat) chose its cut and starting positions, from which r²SCAN relaxed it, with its middle held. A reconstruction may have been missed.", "The remaining notes are on the crystal's structure and ground state.", "r²SCAN's large moments can open a gap in a chalcogenide or pnictide of Fe, Co or Ni that is really a metal, as FeSe is, though a real gap may also be over twice as wide.", "r²SCAN can choose the wrong magnetic order, or give one to a crystal that really has none."], "caution": "Some of these results are doubtful; see the notes after them.", "values": {"surface_energy_J_per_m2": 0.62, "ionisation_energy_eV": 5.04, "electron_affinity_eV": 4.79, "work_function_eV": 5.11, "gap_at_face_eV": 0.0, "tensile_surface_stress_averaged_over_directions_N_per_m": 0.4, "outer_atoms_move_out_from_slab_middle_A": {"Ni": -0.53}, "moment_within_spheres_of_topmost_atoms_μB": {"Ni": 0.93, "Cr": 2.8}, "their_moment_within_spheres_in_the_crystal_μB": {"Ni": 1.27, "Cr": 2.81}}, "structure": {"cell": {"a": 13.06, "b": 3.639, "c": 6.237, "beta": 117.44}, "sites": [["Ni", "2a", 0, 0, 0], ["Cr", "4i", 0.2597, 0, 0.2793], ["Se", "4i", 0.1196, 0, 0.4489], ["Se", "4i", 0.3672, 0, 0.0248]], "relaxed_in": "r²SCAN", "starting_structure": "a calculated one from the Materials Project", "slab": {"atoms": 84, "thickness_A": 17.4, "surface_cell": {"a": 7.28, "b": 12.99, "gamma": 73.7}}}, "ground_state": {"method": "r²SCAN", "program": "dft", "energy_above_hull_meV_per_atom": 4, "magnetic_order": "antiferromagnetic"}, "notes_on_the_results": {"notes": ["Relaxing doubles the face's cell.", "The slab was started in the crystal's magnetic order, and no other was tried, but the spins of some Ni atoms near a face turned over.", "The slab has no gap. That may be because its faces have states of their own, but also because its d or f electrons have filled other orbitals than in the crystal, so all its values are doubtful.", "A calculation of the band edges in HSE06 failed, since the slab's spins changed in one of its runs."]}, "run_times": {"this_property": ["The learned potential PET-OMat, first guess at the structure, which DFT may not use (14 atoms): 10 s on 4 vCPUs (AMD EPYC).", "The learned potential PET-OMat, screening and relaxations of candidate slabs, 3 runs (at most 96 atoms): from 97 s (1 face) to 4.2 min (15 faces) on 16 vCPUs (AMD EPYC), summing to 8.4 min.", "r²SCAN relaxation in a fixed cell, 11 runs (spin-polarised, cell with vacuum): from 34 s (28 atoms, 14 k-points, 5 steps) to 37 min (84 atoms, 15 k-points, 18 steps) on 16 vCPUs (AMD EPYC), summing to 87 min.", "r²SCAN single point, 16 runs (spin-polarised): from 16 s (28 atoms, 10 k-points, cell with vacuum) to 13 min (84 atoms, 40 k-points, cell with vacuum) on 16 vCPUs (AMD EPYC), summing to 48 min.", "r²SCAN single point with band energies, 2 runs (spin-polarised): 10 s (14 atoms, 100 k-points, bands at 1 k-point) and 2.0 min (42 atoms, 24 k-points, bands at 21 k-points, cell with vacuum) on 16 vCPUs (AMD EPYC).", "r²SCAN single point with band energies (14 atoms, 36 k-points, bands at 1 k-point, spin-polarised): 16 s on 4 vCPUs (AMD EPYC).", "HSE06 single point with band energies, 2 runs (14 atoms, 36 k-points, bands at 4 k-points, spin-polarised): 53 to 60 s each on 16 vCPUs (AMD EPYC).", "PBEsol+U single point, 6 runs (14 atoms, 15 k-points, spin-polarised): 10 to 36 s each on 4 vCPUs (Intel Xeon), summing to 2.6 min.", "PBEsol+U search for the lowest filling of the orbitals (14 atoms, 15 k-points, spin-polarised, light settings): 1.7 min on 4 vCPUs (Intel Xeon).", "HSE06 single point with band energies (14 atoms, 36 k-points, bands at 5 k-points, spin-polarised): 78 s on 16 vCPUs (Intel Xeon).", "HSE06 single point, 2 runs (28 atoms, spin-polarised, cell with vacuum): 3.9 min (10 k-points) and 6.1 min (12 k-points) on 16 vCPUs (AMD EPYC).", "HSE06 single point (56 atoms, 6 k-points, spin-polarised, cell with vacuum): 11 min on 32 vCPUs (AMD EPYC).", "HSE06 single point, with its SCF unconverged (56 atoms, 6 k-points, spin-polarised, cell with vacuum): 28 min on 32 vCPUs (AMD EPYC).", "HSE06 single point, unfinished (56 atoms, 6 k-points, spin-polarised, cell with vacuum): 5.0 h on 32 vCPUs (AMD EPYC).", "Together these used 224 vCPU-hours.", "These runs were for 4 cuts of its faces together."]}}